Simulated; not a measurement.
{"formula": "ScMgPt2", "space_group": "Cmmm", "property": "Bader charges", "method": {"name": "r²SCAN, with Bader's analysis of the density", "program": "our DFT code", "known_error": "In our tests on over 100 crystals, our DFT code's and VASP's mean charges of an element differed by 0.01 e in the median, and by about 0.3 e at most, in perchlorates, where our DFT code's match a calculation with all the electrons."}, "notes": ["A Bader charge is not an oxidation state: in a salt it's usually smaller, and in an alloy it also counts how the atoms share the space.", "Our own script averages the atoms' charges, and gives any maximum of the density on a bond between two like atoms of a non-metal or metalloid to those atoms.", "Electrons between the atoms, as in an electride, count as an atom's unless the density has a maximum there.", "The values leave out spin–orbit coupling."], "structure": {"cell": {"a": 6.003, "b": 6.578, "c": 3.364}, "sites": [["Sc", "2a", 0, 0, 0], ["Mg", "2b", 0.5, 0, 0], ["Pt", "4f", 0.25, 0.25, 0.5]], "relaxed_in": "r²SCAN", "starting_structure": "a calculated one from the Open Quantum Materials Database"}, "values": {"mean_charges_e": {"Sc": 1.67, "Mg": 1.62, "Pt": -1.65}, "mean_basin_volumes_Å3": {"Sc": 9.8, "Mg": 5.3, "Pt": 25.7}}, "ground_state": {"method": "r²SCAN", "program": "our DFT code", "energy_above_hull_meV_per_atom": 40, "magnetic_order": "none"}, "notes_on_the_results": {"notes": ["The remaining notes are on the crystal's structure and ground state.", "The crystal lies 40 meV per atom above another structure of this formula, one from OQMD in space group P4/mmm."]}, "run_times": {"this_property": ["Our DFT code, r²SCAN single point with Bader charges (4 atoms, 3,146 k-points): 46 s on 4 vCPUs (Intel Xeon)."]}}